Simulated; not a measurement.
{"formula": "La4AuAsS2", "space_group": "P2/m", "property": "electric field gradients and quadrupole couplings", "method": {"name": "r²SCAN+rVV10", "program": "dft", "known_error": "These runs use's own PAW data, which differ from the ground state's."}, "notes": ["The gradients are for atoms at rest. Vzz is the tensor's principal value of largest size. A coupling is the size of eQVzz/h, for the isotope's tabulated quadrupole moment Q (Stone, IAEA, INDC(NDS)-0833, 2021). A site's number counts its element's sites in the structure's order.", "Spin–orbit coupling is left out, which can move the gradients at and beside Au. In our tests it moved some heavy elements' by next to nothing, and Bi's in Bi₂Se₃ by over half."], "caution": "Some of these results are doubtful; see the notes after them.", "values": {"sites": {"La1": {"Vzz_1e21_V_per_m2": 2.16, "asymmetry": 0.06, "isotope": "139La", "quadrupole_coupling_size_MHz": 10.8, "highest_NQR_line_MHz": 2.31}, "La2": {"Vzz_1e21_V_per_m2": -3.22, "asymmetry": 0.26, "isotope": "139La", "quadrupole_coupling_size_MHz": 16.0, "highest_NQR_line_MHz": 3.41}, "Au": {"Vzz_1e21_V_per_m2": -13.1, "asymmetry": 0.33, "Vzz_axis": "at 58° to its shortest bond (to La)", "isotope": "197Au", "quadrupole_coupling_size_MHz": 173, "highest_NQR_line_MHz": 87.8}, "As": {"Vzz_1e21_V_per_m2": 1.26, "asymmetry": 0.57, "isotope": "75As", "quadrupole_coupling_size_MHz": 9.51, "highest_NQR_line_MHz": 5.01}, "S1": {"Vzz_1e21_V_per_m2": -1.04, "asymmetry": 0.28, "isotope": "33S", "quadrupole_coupling_size_MHz": 1.74, "highest_NQR_line_MHz": 0.88}, "S2": {"Vzz_1e21_V_per_m2": -0.94, "asymmetry": 0.43, "isotope": "33S", "quadrupole_coupling_size_MHz": 1.57, "highest_NQR_line_MHz": 0.809}}}, "structure": {"cell": {"a": 7.389, "b": 4.242, "c": 7.393, "beta": 108.93}, "sites": [["La", "2m", 0.2527, 0, 0.7419], ["La", "2n", 0.2592, 0.5, 0.2628], ["Au", "1a", 0, 0, 0], ["As", "1e", 0.5, 0.5, 0], ["S", "1f", 0, 0.5, 0.5], ["S", "1g", 0.5, 0, 0.5]], "relaxed_in": "r²SCAN+rVV10", "starting_structure": "a calculated one from the Alexandria database"}, "ground_state": {"method": "r²SCAN+rVV10", "program": "dft", "energy_above_hull_meV_per_atom": 79, "magnetic_order": "none"}, "notes_on_the_results": {"notes": ["By Löwdin's projections in the DFT code, Au's d orbitals hold 9.59 electrons, and dxy + dx²−y² − (dxz + dyz)/2 − dz² is +0.01, with z along the axis of Vzz. These counts move charge from anions to cations, so they compare only between sites with like neighbours, and to about 0.03 electron. A positive imbalance makes Vzz more positive, but uneven p orbitals, which aren't counted, often outweigh it.", "The gradient at Au is less sure than the known error says. Those of linear gold(I) were 11 to 38% too small, and those of square-planar gold(III) up to 1.9 mm/s off, most of all where the measured one is near zero.", "At La1, La2, As, S1 and S2, a coarser mesh of k-points may change the gradient by up to a quarter, or by 0.04 × 10²¹ V/m² where it is small."]}, "run_times": {"this_property": ["r²SCAN+rVV10 single point with electric field gradients (8 atoms, 1,760 k-points): 80 s on 16 vCPUs (Intel Xeon).", "r²SCAN+rVV10 single point with electric field gradients on a coarser k-mesh as a check (8 atoms, 864 k-points): 78 s on 4 vCPUs (Intel Xeon).", "r²SCAN+rVV10 single point (8 atoms, 384 k-points): 17 s on 16 vCPUs (AMD EPYC).", "Together these used 31 vCPU-minutes."]}}